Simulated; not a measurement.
{"formula": "CaCoIrGe2", "space_group": "I-4m2", "property": "electric field gradients and quadrupole couplings", "method": {"name": "r²SCAN", "program": "dft", "known_error": "These runs use the DFT code's usual PAW data, as the ground state did."}, "notes": ["The gradients are for atoms at rest. Vzz is the tensor's principal value of largest size. A coupling is the size of eQVzz/h, for the isotope's tabulated quadrupole moment Q (Stone, IAEA, INDC(NDS)-0833, 2021).", "Spin–orbit coupling is left out, which can move the gradients at and beside Ir. In our tests it moved some heavy elements' by next to nothing, and Bi's in Bi₂Se₃ by over half.", "The gradients are those of the magnetic state, whose order, uneven filling of the orbitals or slight distortion can give a site a gradient or an asymmetry that the structure's symmetry forbids. Where it makes a site's atoms differ, the largest is given. An NQR line leaves out the hyperfine field of that order, which would split it.", "The remaining notes are on the crystal's structure and ground state.", "r²SCAN puts the magnetic metals Cr, Fe and Co too low in energy beside many of their compounds, so one that has been made can seem unstable, most of all where that element is among its competing phases."], "caution": "Some of these results are doubtful; see the notes after them.", "structure": {"cell": {"a": 4.051, "c": 10.396}, "sites": [["Ca", "2a", 0, 0, 0], ["Co", "2c", 0, 0.5, 0.25], ["Ir", "2d", 0, 0.5, 0.75], ["Ge", "4e", 0, 0, 0.373]], "relaxed_in": "r²SCAN", "starting_structure": "a calculated one from the Open Quantum Materials Database"}, "values": {"sites": {"Ca": {"Vzz_1e21_V_per_m2": -2.02, "asymmetry": 0.0, "isotope": "43Ca", "quadrupole_coupling_size_MHz": 1.99, "highest_NQR_line_MHz": 0.427}, "Co": {"Vzz_1e21_V_per_m2": -2.99, "asymmetry": 0.06, "isotope": "59Co", "quadrupole_coupling_size_MHz": 30.4, "highest_NQR_line_MHz": 6.51}, "Ir": {"Vzz_1e21_V_per_m2": 3.21, "asymmetry": 0.11, "Vzz_axis": "along c", "isotope": "191Ir", "quadrupole_coupling_size_MHz": 63.3, "highest_NQR_line_MHz": 31.7}, "Ge": {"Vzz_1e21_V_per_m2": 5.75, "asymmetry": 0.62, "isotope": "73Ge", "quadrupole_coupling_size_MHz": 27.2, "highest_NQR_line_MHz": 4.4}}}, "ground_state": {"method": "r²SCAN", "program": "dft", "energy_above_hull_meV_per_atom": 7, "magnetic_order": "antiferromagnetic", "kind_of_order_is_decided_in_this_method": false}, "notes_on_the_results": {"notes": ["By Löwdin's projections in the DFT code, Ir's d orbitals hold 8.13 electrons, and dxy + dx²−y² − (dxz + dyz)/2 − dz² is −0.11, with z along the axis of Vzz. These counts move charge from anions to cations, so they compare only between sites with like neighbours, and to about 0.03 electron. A positive imbalance makes Vzz more positive, but uneven p orbitals, which aren't counted, often outweigh it.", "The gradient at Ir is less sure than the known error says.", "At Ca, Co and Ge, a coarser mesh of k-points may change the gradient by up to a quarter, or by 0.04 × 10²¹ V/m² where it is small.", "The remaining notes are on the crystal's structure and ground state.", "The magnetic order is undecided, since the lowest states are too close to rank with confidence. Only some starts reach its moments, and DFT often gives such a metal moments that the real one lacks, so this one's may not be real."]}, "run_times": {"this_property": ["r²SCAN single point with electric field gradients (10 atoms, 2,304 k-points, spin-polarised): 3.6 min on 16 vCPUs (Intel Xeon).", "r²SCAN single point with electric field gradients on a coarser k-mesh as a check (10 atoms, 1,152 k-points, spin-polarised): 3.6 min on 16 vCPUs (Intel Xeon).", "r²SCAN single point (10 atoms, 576 k-points, spin-polarised): 65 s on 16 vCPUs (AMD EPYC).", "Together these used 2.2 vCPU-hours."]}}